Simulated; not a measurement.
{"formula": "IrSiSe", "space_group": "P2_1/c", "property": "electronic permittivity and Born charges", "method": {"name": "HSE06 perturbation theory, with the ions held, on the structure from r²SCAN", "program": "dft", "known_error": "In our tests of HSE06 on 19 crystals without moments, the electronic permittivity was typically 2% from the measured one, and at worst 35% too low."}, "notes": ["The indices and the reflectance, at normal incidence, hold well below the gap and above the vibrations, and the polarisability is by Clausius and Mossotti's relation. A single permittivity is a mean over directions, and the single index and the reflectance follow from the mean electronic permittivity. The principal indices are listed lowest first, and the birefringence is their spread.", "Tensors have x along a and y in the plane of a and b, and a Born tensor is that of the atom at its site's listed position, with a row for each direction of the field.", "The structure's stability wasn't tested in HSE06.", "The values leave out spin–orbit coupling.", "The remaining notes are on the crystal's structure and ground state.", "The gap in r²SCAN is typically 20 to 30% too narrow, by our tests."], "caution": "Some of these results are doubtful; see the notes after them.", "structure": {"cell": {"a": 6.073, "b": 6.058, "c": 6.115, "beta": 112.23}, "sites": [["Ir", "4e", 0.2195, 0.0107, 0.2064], ["Si", "4e", 0.1518, 0.1384, 0.8237], ["Se", "4e", 0.3402, 0.6157, 0.1388]], "relaxed_in": "r²SCAN", "starting_structure": "a guess, made by putting other elements into another crystal's structure, and relaxing or resizing it with learned potentials"}, "values": {"electronic_permittivity": 13.4, "refractive_index": 3.66, "principal_refractive_indices": [3.571, 3.591, 3.81], "birefringence": 0.239, "reflectance_below_the_gap": 0.326, "electronic_polarisability_Å3_per_formula_unit": 10.0, "electronic_permittivity_tensor": [[12.8, 0, -0.1], [0, 14.5, 0], [-0.1, 0, 12.9]], "born_charges_e": [{"site": "Ir", "mean": -3.37, "tensor": [[-3.5, -0.52, -0.18], [-0.58, -2.98, 0.4], [0.06, 0.03, -3.61]]}, {"site": "Si", "mean": 3.41, "tensor": [[3.64, -0.34, -0.16], [-0.24, 3.18, 0.13], [-0.09, 0.04, 3.42]]}, {"site": "Se", "mean": -0.05, "tensor": [[-0.13, 0.17, 0.34], [0.22, -0.2, -0.1], [0.02, -0.06, 0.19]]}]}, "ground_state": {"method": "r²SCAN", "program": "dft", "energy_above_hull_meV_per_atom": 0, "magnetic_order": "none"}, "notes_on_the_results": {"notes": ["Where the gap without exact exchange is narrow or closed, as it is here, HSE06's electronic permittivity can be far off."]}, "run_times": {"this_property": ["HSE06 single point (12 atoms, 40 k-points): 19 s on 16 vCPUs (AMD EPYC).", "HSE06 DFPT permittivity and Born charges with their ground state (12 atoms, 40 k-points, further k-points of its own for the field's response): 5.2 min on 16 vCPUs (AMD EPYC).", "Together these used 88 vCPU-minutes."]}}